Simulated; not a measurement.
{"formula": "CdSiAs2", "space_group": "I-42d", "property": "the gap in a hybrid made for molecules, with unscreened exchange at long range", "method": {"name": "a long-range corrected hybrid, starting from the crystal as relaxed in r²SCAN", "program": "dft", "settings": {"hybrid": "CAM-B3LYP"}, "run_in": "CAM-B3LYP", "as_run": ["The DFT code calculated the crystal as relaxed in r²SCAN, with no atom moved, in CAM-B3LYP, which has 19% exact exchange at short range and 65% at long range, with parameters fitted to molecules."], "in_general": "CAM-B3LYP (Yanai et al., 2004) and LC-ωPBE (Vydrov and Scuseria, 2006) lack a crystal's screening. Spin–orbit coupling and zero-point motion are left out. Allowing for those, in our tests CAM-B3LYP's gaps were 1 to 3 eV too wide in semiconductors and main-group oxides, and LC-ωPBE's 4 to 5, reaching 5 and 7 with partly filled d shells. CAM-B3LYP was within about 1 eV in alkali halides and alkaline-earth fluorides. The DFT code gives the levels and the moments. Our own scripts find the band edges, taking levels between the k-mesh's points from a like hybrid of shorter range."}, "notes": ["The DFT code calculated the crystal as relaxed in r²SCAN, with no atom moved, in CAM-B3LYP, which has 19% exact exchange at short range and 65% at long range, with parameters fitted to molecules."], "structure": {"cell": {"a": 5.918, "c": 10.937}, "sites": [["Cd", "4a", 0, 0, 0], ["Si", "4b", 0, 0, 0.5], ["As", "8d", 0.2905, 0.25, 0.125]], "relaxed_in": "r²SCAN", "starting_structure": "a calculated one from the Materials Project"}, "values": {"band_gap_by_CAM-B3LYP_in_eV": 3.71}, "notes_on_the_results": {"notes": ["Band gap (CAM-B3LYP): 3.71 eV, direct, at Γ. r²SCAN's own gap is 1.09 eV, and direct."]}, "run_times": {"this_calculation": ["CAM-B3LYP single point (8 atoms, 75 k-points): 55 s on 16 vCPUs (Intel Xeon).", "The DFT code, double-range-separated hybrid single point with band energies (8 atoms, 75 k-points, bands at 4 k-points): 1.8 min on 16 vCPUs (Intel Xeon).", "Together these used 43 vCPU-minutes."]}}